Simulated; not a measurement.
{"formula": "K2CeCl6", "space_group": "C2/m", "property": "lattice thermal conductivity", "of": {"temperature_K": 300}, "method": {"name": "harmonic phonons by finite displacements in r²SCAN+rVV10", "program": "Our DFT code for the forces and phonopy 4.13 for the interpolation, with our own scripts for the force constants and sums", "known_error": "In our tests of r²SCAN, 11 of 136 crystals with a measured structure had an imaginary mode, and in 7 crystals whose lowest mode was at 20i to 73i cm⁻¹, VASP's lay within 9 cm⁻¹ of it."}, "notes": ["Wavevectors q are in the reciprocal axes of the conventional cell.", "The remaining notes are on the crystal's structure and ground state.", "The gap of a halide in r²SCAN+rVV10 is typically 25 to 35% too narrow, by our tests."], "structure": {"cell": {"a": 12.414, "b": 7.13, "c": 7.379, "beta": 125.54}, "sites": [["K", "4i", 0.2401, 0, 0.7279], ["Ce", "2a", 0, 0, 0], ["Cl", "4i", 0.2512, 0, 0.1614], ["Cl", "8j", 0.0466, 0.2541, 0.2933]], "relaxed_in": "r²SCAN+rVV10", "starting_structure": "a calculated one, made by putting other elements into a structure from the Materials Project or the Crystallography Open Database and relaxing it with the learned potential PET-OMat"}, "values": {"conductivity_W_per_m_K": null}, "ground_state": {"method": "r²SCAN+rVV10", "program": "our DFT code", "energy_above_hull_meV_per_atom": 13, "magnetic_order": "none"}, "notes_on_the_results": {"notes": ["No conductivity was calculated, since the Boltzmann equation needs every phonon to be real.", "There are imaginary modes at 5 of the 6 wavevectors that were calculated. The lowest calculated mode is 43i cm⁻¹ at the zone-boundary point q = (1, 0, 0). It has 64% of its kinetic energy on Cl and 36% on K. So the crystal would distort at 0 K, unless zero-point motion prevents it. Heat can make such a structure stable, which harmonic phonons can't show.", "The remaining notes are on the crystal's structure and ground state.", "The crystal lies 13 meV per atom above another structure of this formula, one from Alexandria in space group P2_1/c."]}, "run_times": {"this_property": ["Our DFT code, r²SCAN+rVV10 single point (9 atoms, 128 k-points): 17 s on 4 vCPUs (Intel Xeon).", "Our DFT code, r²SCAN+rVV10 single point, 75 runs: from 8 s (9 atoms, 128 k-points) to 66 s (18 atoms, 64 k-points) on 16 vCPUs, summing to 34 min.", "Our DFT code, r²SCAN DFPT permittivity and Born charges with their ground state (9 atoms, 72 k-points, 192-point k-mesh for the field's response in a reduced basis, 600-point k-mesh for the sum of the electric susceptibility): 4.1 min on 16 vCPUs (Intel Xeon).", "phonopy, phonon spectrum and thermal properties from given force constants (9 atoms): 3 s on 4 vCPUs (AMD EPYC).", "phonopy, phonon density of states from given force constants (9 atoms): 2 s on 4 vCPUs (AMD EPYC).", "Together these used 10 vCPU-hours."]}}